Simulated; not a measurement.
{"formula": "RbLaSiS4", "space_group": "Pnma", "property": "pair of antisites", "of": {"defect": "La and Rb on each other's sites", "charge": 0}, "method": {"name": "r²SCAN+rVV10 supercell, relaxed in a fixed cell", "program": "dft", "known_error": "It wasn't checked against measurement; in our tests larger cells changed it by up to 0.52 eV, and may change it by more where the two atoms aren't neighbours or leave their sites."}, "notes": ["Two nearby atoms of unlike elements, from among La, Rb and Si, were exchanged in a supercell of 112 atoms that repeats every 13.2 Å, and all atoms were relaxed in the fixed cell.", "Only the neutral defect was calculated, though in a crystal with a gap a charged one may cost less.", "The remaining notes are on the crystal's structure and ground state.", "The gap in r²SCAN+rVV10 is typically 20 to 30% too narrow, by our tests."], "values": {"energy_to_exchange_two_nearby_atoms_eV": 2.25}, "structure": {"cell": {"a": 17.106, "b": 6.624, "c": 6.523}, "sites": [["Rb", "4c", 0.216, 0.25, 0.0245], ["La", "4c", 0.4753, 0.25, 0.2117], ["Si", "4c", 0.4081, 0.25, 0.7154], ["S", "4c", 0.0292, 0.25, 0.8644], ["S", "4c", 0.3345, 0.25, 0.4583], ["S", "8d", 0.1112, 0.0021, 0.4097]], "relaxed_in": "r²SCAN+rVV10", "starting_structure": "a calculated one from the Materials Project"}, "ground_state": {"method": "r²SCAN+rVV10", "program": "dft", "energy_above_hull_meV_per_atom": 0, "magnetic_order": "none"}, "notes_on_the_results": {"notes": ["The cheapest pair that stays exchanged is La–Rb (5.08 Å), whose exchange takes 2.25 eV.", "The mean distance to the atoms that were nearest to each site goes from 2.95 to 3.22 Å with Rb on La's site (6 S) and from 3.46 to 3.18 Å with La on Rb's site (8 S, which end at 2.92 to 3.75 Å). Those atoms are each site's nearest before the swap, and needn't be so afterwards. The distances that shorten by 0.4 Å or more, to under 3.6 Å, are 3 La–S from 3.48 to 2.94 Å, 1 La–S from 3.48 to 3.06 Å, 1 La–S from 3.87 to 3.40 Å and 1 S–S from 4.17 to 3.47 Å. In all, 1 La and 1 S move by 0.6 to 0.7 Å.", "The crystal's gap in r²SCAN+rVV10 is 3.12 eV, and the swap leaves 14.0 empty states in it, about 2.6 eV above the valence band. Further empty levels lie down to about 0.3 eV under the conduction band, and its filled levels lie up to about 0.2 eV above the valence band.", "The swap is set against the supercell relaxed without it, which lies 0.06 eV under the undistorted crystal. A learned potential (PET-OMat) gave DFT its first guesses. It finds the crystal itself ready to distort, as DFT does, so it didn't look for other minima, and one may be lower. Also relaxed: La–Rb (4.46 Å), 0.01 eV higher; La–Rb (4.60 Å), 0.10 eV higher; Rb–Si (5.58 Å), 3.62 eV higher; Rb–Si (5.49 Å), 4.04 eV higher; Rb–Si (4.13 Å), 4.24 eV higher. Rb–Si (3.86 Å) doesn't count, since on relaxing one of the two atoms goes back to its own site. Further pairs were relaxed only with that potential, which puts La–Si (3.44 Å), La–Si (3.48 Å) and La–Si (3.90 Å) higher, though it can misrank them."]}, "run_times": {"this_property": ["The learned potential PET-OMat, relaxations of a supercell with an antisite pair, 2 runs (112 atoms): 2.4 min (2 defect positions) and 5.4 min (8 defect positions) on 16 vCPUs (AMD EPYC).", "r²SCAN+rVV10 relaxation in a fixed cell, 10 runs (112 atoms, 4 k-points): from 52 s (6 steps) to 4.2 min (24 steps) on 16 vCPUs (AMD EPYC), summing to 22 min.", "r²SCAN+rVV10 single point, 21 runs (112 atoms): from 40 s (6 k-points) to 93 s (4 k-points, spin-polarised) on 16 vCPUs, summing to 21 min.", "r²SCAN+rVV10 single point, 2 runs (28 atoms): 11 s (16 k-points) and 15 s (24 k-points) on 4 vCPUs (AMD EPYC).", "Together these used 13 vCPU-hours.", "Its runs, timed or not, include those on the perfect crystal."]}}